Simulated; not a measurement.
{"title": "BCl₃(g) → BCl₂* + Cl*, at the two atoms of one dimer (bare Ge and bare Ge) on otherwise H-covered Si(001)-2×1", "sort": "dissociative adsorption", "process": "epitaxy on Si from the vapour, or its doping, pretreatment or contamination", "equation": "BCl₃(g) → BCl₂* + Cl*", "surface": "H-covered Si(001)-2×1: rows of dimers, eight to a cell. Each dangling bond bears H, except at the reacting site. The site is the two atoms of one dimer (Ge and Ge), which are bare. What it costs to uncover a site isn't counted. In the equation, * marks a group on the surface.", "molecules": ["boron trichloride"], "series": [{"series": "dissociative adsorption, as the reaction changes (crystal: Si; face: (001)-2×1; cover of the other sites: H; at the two atoms of one dimer (bare Ge and bare Ge))", "what_changes": "the reaction", "here": "BCl₃(g) → BCl₂* + Cl*"}, {"series": "dissociative adsorption, as the site's atoms change (reaction: BCl₃(g) → BCl₂* + Cl*; crystal: Si; face: (001)-2×1; cover of the other sites: H; site: the two atoms of one dimer)", "what_changes": "the site's atoms", "here": "at the two atoms of one dimer (bare Ge and bare Ge)"}, {"series": "dissociative adsorption, as the site changes (reaction: BCl₃(g) → BCl₂* + Cl*; crystal: Si; face: (001)-2×1; cover of the other sites: H; site's atoms: Ge and Ge)", "what_changes": "the site", "here": "at the two atoms of one dimer (bare Ge and bare Ge)"}], "method": {"slab": "The slab has 7 atomic layers, and was built at the bulk's r²SCAN+rVV10 lattice constants. Its lowest two layers are held, as is the underside's ending of H. The top's reconstruction and cover were chosen, and weren't tested against others. For this record DFT relaxed all but the 64 held atoms of the slab's 158 (Ge₂Si₁₁₀H₄₆), in a periodic cell of 15.37 by 15.37 Å at 90° (2.36 nm²) that is 27.5 Å high.", "dft": "Plane-wave PAW DFT in our DFT code, with a cutoff of 510 eV (around which the plane waves fade out), the single k-point (0.25, 0.25), Gaussian smearing of 0.02 eV and a dipole correction. Each gas is one molecule in a box, at the same cutoff. Structures were converged on r²SCAN+rVV10's own forces, to 0.03 eV/Å unless a doubt says otherwise, by our optimiser, in which a learned potential only chooses the next point. Each energy is then a single point with a search for lower electronic states, magnetic ones included. The values in HSE06-D3(BJ), rev-vdW-DF2, RPBE and ωB97M-V are such single points on r²SCAN+rVV10's structures, and not those methods' own minima or saddles. RPBE has no dispersion term, so can put a state that dispersion binds, as it does a large adsorbed molecule, far too high.", "search": "Paths were searched with the potential PET-MAD (PET-MAD-S 1.6, learned from r²SCAN without spin), with D3(BJ) added. From 2 choices of reacting atoms it relaxed 97 poses with the bonds half made, tried to climb from 3 of them to saddles, and drove the bonds from 10 other starts, and found 10 paths, repeats included. 3 of the lowest paths were then tried in DFT. The record gives one that runs downhill from the gas if there is one, and otherwise the lowest, preferring those without side reactions. A lower path, or another reaction altogether, may exist. Any barrier between the gas and the path's start wasn't searched for in DFT.", "zero_point_terms": "They are harmonic, from the vibrations of 10 atoms at and around the reacting bonds, with all the others held. Each is for r²SCAN+rVV10's own states, and needn't suit a method whose value is between others.", "warnings": "The optimiser's points go through the program's interface for dynamics, which can warn of a trajectory's energy whenever the search jumps to an unrelated structure. A real change of electronic state at a given structure shows against its single point, and is then listed as a doubt."}, "known_errors": ["This sort of step missed our check against measurements. Against 3 measured activation energies of hydrides' and HCl's sticking on Si(001) and Ge(001), with zero-point terms added and the lowest of our mechanisms for each, r²SCAN+rVV10 was off by 0.33 eV on average (98% of their mean size), and too low in each. On the same structures the error was 0.26 eV (77%) in HSE06-D3(BJ), 0.21 eV (62%) in rev-vdW-DF2, 0.19 eV (57%) in RPBE. An apparent activation energy of sticking is only a rough measure of the saddle's energy from the gas.", "In 94 random steps of this kind, a second search with two to four times the tries found a path more than 0.1 eV lower, or one with no barrier, in 6, where barriers averaged 1.0 eV. Six slower ones hadn't ended, and neither search can find a mechanism that wasn't among its routes.", "On our structures, mostly of non-metals, VASP's single points repeated 133 of r²SCAN+rVV10's barriers to 0.008 eV on average (1% of their mean size), and 159 reaction energies to 0.012 eV (1%). A finer k-mesh moved such values by under 0.01 eV on average (under 1%), and by 0.17 eV at most.", "Energies are electronic ones, extrapolated to no smearing, with no zero-point, thermal or entropy terms and no spin–orbit coupling. They hold for this slab and coverage, and the slab's size wasn't varied for this case."], "reacting_bonds": {"site_and_mechanism": "BCl₂ goes to a surface Ge atom and Cl to the other", "bonds_to_form": ["B159–Ge12", "Cl160–Ge11"], "bonds_to_break": ["B159–Cl160"]}, "outcome": "No barrier was found along this path. DFT followed it downhill to the reacted state. It starts 0.21 eV below the reactants apart, with the gas's nearest atom 3.8 Å from one of the surface's.", "values": [{"quantity": "barrier from the path's start to its end", "definition": "No saddle was found, in r²SCAN+rVV10. The other methods didn't test that.", "eV": {"r²SCAN+rVV10": 0.0}}, {"quantity": "reaction energy", "definition": "The energy of the path's end less that of the reactants apart. It's negative where the step releases energy. The product is the minimum in which this path ends, and may not be the lowest.", "eV": {"r²SCAN+rVV10": -1.63, "HSE06-D3(BJ)": -1.74, "rev-vdW-DF2": -1.35, "RPBE": -0.73, "ωB97M-V": -1.76}, "agreement": "The slab's 4 methods with dispersion agree on the sign, and span 0.41 eV, or 25% of r²SCAN+rVV10's value. RPBE, without dispersion, has the same sign as r²SCAN+rVV10.", "zero_point_term_to_add_eV": {"r²SCAN+rVV10": 0.02}}, {"quantity": "reaction energy to the lowest product found", "definition": "The same equation's energy, to the lowest product of a separate search over sites and conformers, which a learned potential proposed and DFT relaxed. No path to that product was calculated. This case's series take this value. Its route or site, before it relaxed: BCl₂ goes to a surface Ge atom and Cl to the other. In it Ge11 is bonded to Cl160, Si27, Si23 and Ge12; Ge12 is bonded to B159, Si24, Si28 and Ge11; B159 is bonded to Cl161, Cl162 and Ge12; Cl160 is bonded to Ge11.", "eV": {"r²SCAN+rVV10": -1.69, "HSE06-D3(BJ)": -1.81, "rev-vdW-DF2": -1.42, "RPBE": -0.79, "ωB97M-V": -1.83}, "agreement": "The slab's 4 methods with dispersion agree on the sign, and span 0.41 eV, or 24% of r²SCAN+rVV10's value. RPBE, without dispersion, has the same sign as r²SCAN+rVV10."}], "states": {"about": "All of these are r²SCAN+rVV10's, unless a key names another method. An atom's number is its place in the cell, and a bonded neighbour is any atom within about 1.3 times the sum of the covalent radii, which at a saddle can be a mere contact. Energies count from the surface before the step, with any arriving gas far away. Bader's charges are left out where their basins were doubtful, and on a slab with covalent bonds between like atoms, where their signs can mislead. Löwdin's are on another scale, and are too positive by the electrons that their orbitals miss, as their mean shows. A slab's gap and edges are those of the whole thin slab at its k-points, surface states and underside included, so they aren't the material's own. Those points omit Γ, so they can overstate even the slab's gap, and serve only to compare states. Where a molecule has no bound empty level, its LUMO is a state of its box. The dipole is the whole cell's, and is positive where its positive end is on top.", "in_order": [{"state": "the surface before the step", "is": "a minimum", "bonded_neighbours_Å": {"Ge11": "Si23 2.38, Si27 2.38, Ge12 2.48", "Ge12": "Si24 2.47, Si28 2.47, Ge11 2.48"}, "loewdin_charges_e": {"Ge11": 0.19, "Ge12": -0.16, "mean of all atoms": 0.04}, "gap_eV": {"r²SCAN+rVV10": 1.22, "HSE06-D3(BJ)": 1.64}, "band_edges_from_the_vacuum_eV": {"r²SCAN+rVV10": {"highest_filled": -5.28, "lowest_empty": -4.06}, "HSE06-D3(BJ)": {"highest_filled": -5.48, "lowest_empty": -3.83}}, "dipole_e_Å": 0.16}, {"state": "the arriving gas", "is": "a molecule of BCl₃", "lengths_Å": {"B159–Cl160": 1.74}, "bonded_neighbours_Å": {"B159": "Cl160 1.74, Cl161 1.74, Cl162 1.74", "Cl160": "B159 1.74"}, "loewdin_charges_e": {"B159": 0.2, "Cl160": 0.01, "mean of all atoms": 0.06}, "homo_lumo_gap_eV": {"r²SCAN+rVV10": 5.6, "HSE06-D3(BJ)": 6.52}}, {"state": "the path's start", "is": "no minimum, but the point from which DFT's free relaxation began, as the potential's search placed it", "energy_eV": -0.21, "lengths_Å": {"B159–Ge12": 3.88, "Cl160–Ge11": 4.98, "B159–Cl160": 1.74}}, {"state": "the path's end", "is": "a minimum", "energy_eV": -1.63, "lengths_Å": {"B159–Ge12": 2.05, "Cl160–Ge11": 2.2, "B159–Cl160": 3.69}, "bonded_neighbours_Å": {"Ge11": "Cl160 2.20, Si23 2.39, Si27 2.39, Ge12 2.52", "Ge12": "B159 2.05, Si28 2.39, Si24 2.39, Ge11 2.52", "B159": "Cl162 1.74, Cl161 1.74, Ge12 2.05", "Cl160": "Ge11 2.20"}, "loewdin_charges_e": {"Ge11": 0.28, "Ge12": 0.03, "B159": 0.03, "Cl160": -0.28, "mean of all atoms": 0.04}, "gap_eV": {"r²SCAN+rVV10": 1.98, "HSE06-D3(BJ)": 2.44}, "dipole_e_Å": -0.06}]}, "structures": {"about": "Positions in Å of the reacting groups and the atoms that hold them, with the vacuum along +z. The slab is periodic in its plane, so two bonded atoms may be printed a cell apart. The minima and saddles are r²SCAN+rVV10's.", "the path's start": "Ge11 8.74 7.69 14.66; Ge12 11.11 7.69 15.40; Si23 7.78 5.71 13.76; Si24 11.43 5.82 13.82; Si27 7.78 9.67 13.76; Si28 11.43 9.56 13.82; B159 11.49 7.25 19.24; Cl160 10.03 6.29 19.27; Cl161 11.42 8.95 19.58; Cl162 13.02 6.48 18.92", "the path's end": "Ge11 8.39 7.69 14.95; Ge12 10.91 7.69 15.06; Si23 7.79 5.70 13.76; Si24 11.44 5.73 13.79; Si27 7.79 9.67 13.76; Si28 11.44 9.65 13.79; B159 11.27 7.69 17.09; Cl160 7.58 7.69 16.99; Cl161 11.39 9.18 17.97; Cl162 11.36 6.19 17.97"}, "run_times": ["relaxations with the learned potential PET-MAD and D3(BJ) (158 atoms): 49 s on 8 vCPUs (AMD EPYC).", "search for the step's paths with the learned potential PET-MAD and D3(BJ) (162 atoms): 2,141 s on 16 vCPUs (Intel Xeon).", "r²SCAN+rVV10 relaxation in our DFT code, with the learned potential PET-MAD choosing the steps, 4 runs (158 to 162 atoms): 65 to 280 s each on 16 vCPUs (AMD EPYC).", "r²SCAN+rVV10 single point in our DFT code, with a search for lower electronic states, 6 runs (158 to 162 atoms): 97 to 216 s each on 16 vCPUs (AMD EPYC, AMD EPYC 9755).", "r²SCAN+rVV10 relaxation of a molecule in our DFT code, with the learned potential PET-MAD choosing the steps (4 atoms): 14 s on 8 vCPUs (AMD EPYC).", "r²SCAN+rVV10 single point of a molecule in our DFT code, with a search for lower electronic states (4 atoms): 15 s on 8 vCPUs (AMD EPYC).", "r²SCAN+rVV10 search for saddles and their ends in our DFT code, with the learned potential PET-MAD choosing the steps (162 atoms): 1,532 s on 16 vCPUs (AMD EPYC).", "search for the lowest product with the learned potential PET-MAD and D3(BJ) (162 atoms): 301 s on 16 vCPUs (Intel Xeon).", "rev-vdW-DF2 single point in our DFT code, with a search for lower electronic states, 3 runs (158 to 162 atoms): 64 to 182 s each on 16 vCPUs (AMD EPYC, AMD EPYC 9755, Intel Xeon).", "RPBE single point in our DFT code, with a search for lower electronic states, 3 runs (158 to 162 atoms): 59 to 133 s each on 16 vCPUs (AMD EPYC, AMD EPYC 9755).", "HSE06-D3(BJ) single point in our DFT code, with a search for lower electronic states (162 atoms): 27 s on one H100.", "ωB97M-V single point in our DFT code, with a search for lower electronic states, 2 runs (162 atoms): 84 to 85 s each on one H100.", "rev-vdW-DF2 single point of a molecule in our DFT code, with a search for lower electronic states (4 atoms): 17 s on 8 vCPUs (AMD EPYC).", "RPBE single point of a molecule in our DFT code, with a search for lower electronic states (4 atoms): 9 s on 8 vCPUs (AMD EPYC).", "HSE06-D3(BJ) single point of a molecule in our DFT code, with a search for lower electronic states (4 atoms): 21 s on 8 vCPUs (AMD EPYC).", "ωB97M-V single point of a molecule in our DFT code, with a search for lower electronic states (4 atoms): 33 s on 8 vCPUs (AMD EPYC).", "HSE06-D3(BJ) single point in our DFT code, with a search for lower electronic states, 2 runs (158 to 162 atoms): 24 to 27 s each on one H200.", "ωB97M-V single point in our DFT code, with a search for lower electronic states (158 atoms): 78 s on one H200.", "r²SCAN+rVV10 force constants by finite differences in our DFT code, 2 runs (158 to 162 atoms): 391 to 2,487 s each on 16 vCPUs (AMD EPYC, Intel Xeon).", "r²SCAN+rVV10 force constants by finite differences in our DFT code (4 atoms): 60 s on 8 vCPUs (AMD EPYC)."]}